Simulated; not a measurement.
{"formula": "Ti2RhAu", "space_group": "P4/mmm", "property": "orbital make-up of the electronic states", "method": {"name": "r²SCAN, with Löwdin's projections of the states", "program": "our DFT code", "known_error": "In our tests on 61 crystals, our DFT code and VASP agreed within 0.05 eV on a centre and 1 point on a share nine times in ten, but another choice of orbitals often changes a share by 10 to 60% of itself, and typically moves a centre by 0.1 eV, or by 0.3 for an early metal's d and 0.7 for a metal's p."}, "notes": ["Our DFT code projects the states on free atoms' orbitals, made orthogonal by Löwdin's method, and our own script averages over energy, so counts and shares are approximate.", "A shell's centre is the mean energy of the middle 80% of its filled states, over all its element's atoms, and its marks are the means around their 10% and 90% points. Its count includes its share of the bonds, so a formally empty shell has one too.", "Energies are from the Fermi level, and states are counted down to −12 eV, or −17 for Ti 3d. A shell may have gaps between its marks, so its centre is a mean and needn't be a level. Weight in a distant band can pull a mark far out, and the centre too.", "Densities of states are of both spins, and are converged to about 5%, except beside narrow peaks and in dips. Those at the Fermi level are averaged over about 0.1 eV, so beside a steep edge they take in its tail.", "The rest of the states lies in shells that aren't named, such as most elements' outer s, or in no orbital, as between the atoms. Most metals' empty p shells aren't projected on, so their neighbours' counts and shares take in part of that weight.", "These states are calculated without spin–orbit coupling, which would split Au 5d.", "The remaining notes are on the crystal's structure and ground state.", "r²SCAN can give a metal moments that are too large, or that the real one lacks, and can choose the wrong order."], "structure": {"cell": {"a": 2.934, "c": 7.358}, "sites": [["Ti", "2g", 0, 0, 0.2313], ["Rh", "1c", 0.5, 0.5, 0], ["Au", "1d", 0.5, 0.5, 0.5]], "relaxed_in": "r²SCAN", "starting_structure": "a calculated one from the Alexandria database"}, "values": {"filled_shells": {"Ti 3d": {"electrons_per_atom": 2.8, "centre_eV": -2.0, "lower_mark_eV": -5.1, "upper_mark_eV": -0.2}, "Rh 4d": {"electrons_per_atom": 8.3, "centre_eV": -3.32, "lower_mark_eV": -4.6, "upper_mark_eV": -1.8}, "Au 5d": {"electrons_per_atom": 9.6, "centre_eV": -5.35, "lower_mark_eV": -6.5, "upper_mark_eV": -3.6}}, "states_at_the_fermi_level_per_eV_per_atom": 0.75, "mean_states_per_eV_per_atom_in_ranges_from_the_fermi_level": {"−1.5 to 0 eV": 0.73, "−0.3 to 0 eV": 0.82, "0 to 0.3 eV": 0.75, "0 to 1.5 eV": 1.17}, "shares_at_the_fermi_level_percent": {"Ti 3d": 74, "Rh 4d": 8, "Au 5d": 4, "the rest": 15}, "states_at_the_fermi_level_per_eV_per_atom_of_its_element": {"Ti 3d": 1.11, "Rh 4d": 0.24, "Au 5d": 0.12}}, "ground_state": {"method": "r²SCAN", "program": "our DFT code", "energy_above_hull_meV_per_atom": 48, "magnetic_order": "antiferromagnetic"}, "notes_on_the_results": {"notes": ["Within 1.5 eV of the Fermi level the density of states, per eV and atom and averaged over about 0.1 eV, is highest (1.57) at +1.40 eV. Within 1.5 eV of the Fermi level it is lowest (0.51) at −1.15 eV."]}, "run_times": {"this_property": ["Our DFT code, r²SCAN single point with density of states (8 atoms, 432 k-points, 2,420-point k-mesh for the density of states, spin-polarised): 21 s on 16 vCPUs (AMD EPYC)."]}}